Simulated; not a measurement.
{"formula": "La2HfIr4Ge3", "space_group": "P-4m2", "property": "Mössbauer parameters", "of": {"nucleus": "193Ir"}, "method": {"name": "r²SCAN", "program": "dft", "known_error": "These runs use's own PAW data, which differ from the ground state's."}, "notes": ["Spin–orbit coupling is left out, which can move the gradients at and beside Hf and Ir. In our tests it moved some heavy elements' by next to nothing, and Bi's in Bi₂Se₃ by over half."], "values": {"sites": {"Ir1": {"isomer_shift_mm_per_s": -0.38, "quadrupole_splitting_mm_per_s": 1.67, "Vzz_1e21_V_per_m2": 10.8, "asymmetry": 0, "Vzz_axis": "along c"}, "Ir2": {"isomer_shift_mm_per_s": -0.44, "quadrupole_splitting_mm_per_s": 0.94, "Vzz_1e21_V_per_m2": 6.12, "asymmetry": 0, "Vzz_axis": "along c"}, "Ir3": {"isomer_shift_mm_per_s": 1.22, "quadrupole_splitting_mm_per_s": 6.1, "Vzz_1e21_V_per_m2": 39.5, "asymmetry": 0.07, "Vzz_axis": "at right angles to c"}}, "mean_isomer_shift_mm_per_s": 0.41}, "structure": {"cell": {"a": 4.214, "c": 10.902}, "sites": [["La", "2g", 0, 0.5, 0.2619], ["Hf", "1a", 0, 0, 0], ["Ir", "1c", 0.5, 0.5, 0.5], ["Ir", "1d", 0, 0, 0.5], ["Ir", "2g", 0, 0.5, 0.8539], ["Ge", "1b", 0.5, 0.5, 0], ["Ge", "2g", 0, 0.5, 0.6233]], "relaxed_in": "r²SCAN", "starting_structure": "a calculated one from the Alexandria database"}, "ground_state": {"method": "r²SCAN", "program": "dft", "energy_above_hull_meV_per_atom": 15, "magnetic_order": "none"}, "notes_on_the_results": {"notes": ["The parameters are for atoms at rest. Velocities are for the γ ray of 73 keV. The splitting has the sign of eQVzz, for the ground level's tabulated quadrupole moment Q of +751 mb (Stone, IAEA, INDC(NDS)-0833, 2021). A site's number counts its element's sites in the structure's order.", "By Löwdin's projections in the DFT code, Ir1's d orbitals hold 8.08 electrons, and dxy + dx²−y² − (dxz + dyz)/2 − dz² is −0.20, with z along the axis of Vzz; Ir2's d orbitals hold 8.06 electrons, and dxy + dx²−y² − (dxz + dyz)/2 − dz² is −0.15, with z along the axis of Vzz; Ir3's d orbitals hold 8.09 electrons, and dxy + dx²−y² − (dxz + dyz)/2 − dz² is −0.01, with z along the axis of Vzz. These counts move charge from anions to cations, so they compare only between sites with like neighbours, and to about 0.03 electron. A positive imbalance makes Vzz more positive, but uneven p orbitals, which aren't counted, often outweigh it.", "The isomer shift is against Ir metal, from the density at the nucleus by a straight line that is fitted to the measured shifts of 7 sites. So few sites make the known error itself unsure, and five of them are complex ions, which we calculated in salts of our own choice."]}, "run_times": {"this_property": ["r²SCAN single point with electric field gradients (10 atoms, 1,960 k-points): 5.7 min on 4 vCPUs (Intel Xeon).", "r²SCAN single point with electric field gradients on a coarser k-mesh as a check (10 atoms, 968 k-points): 58 s on 4 vCPUs (Intel Xeon).", "r²SCAN single point (10 atoms, 432 k-points): 46 s on 4 vCPUs (AMD EPYC).", "Together these used 30 vCPU-minutes."]}}